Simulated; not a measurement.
{"formula": "Ba2FeSbS5", "space_group": "Pnma", "property": "a calculation that gave no result", "of": {"calculation": "the electrons' response", "settings": {"functional": "hse06"}}, "method": {"name": "the electrons' response in HSE06, for the crystal as relaxed in r²SCAN+rVV10", "program": "dft"}, "notes": ["The remaining notes are on the crystal's structure and ground state.", "Without a U, the gap in r²SCAN+rVV10 of a compound with moments on an open d shell can be several times too narrow.", "r²SCAN+rVV10 can choose the wrong magnetic order, or give one to a crystal that really has none."], "structure": {"cell": {"a": 12.097, "b": 8.847, "c": 8.906}, "sites": [["Ba", "8d", 0.1768, 0.0075, 0.12], ["Fe", "4c", 0.4051, 0.25, 0.3282], ["Sb", "4c", 0.4781, 0.25, 0.9792], ["S", "4c", 0.0063, 0.25, 0.9665], ["S", "4c", 0.2256, 0.25, 0.3841], ["S", "4c", 0.2893, 0.25, 0.8815], ["S", "8d", 0.0543, 0.5489, 0.678]], "relaxed_in": "r²SCAN+rVV10", "starting_structure": "a measured one from the Crystallography Open Database"}, "ground_state": {"method": "r²SCAN+rVV10", "program": "dft", "energy_above_hull_meV_per_atom": 0, "magnetic_order": "antiferromagnetic"}, "notes_on_the_results": {"notes": ["This cell's response would need more memory than we allow."]}, "run_times": {"this_calculation": ["HSE06 single point (72 atoms, 9 k-points, spin-polarised): 4.9 min on 16 vCPUs (AMD EPYC).", "HSE06 DFPT permittivity and Born charges with their ground state, out of memory (72 atoms, 9 k-points, spin-polarised): 1.9 h on 32 vCPUs (Intel Xeon).", "Together these used 64 vCPU-hours."]}}